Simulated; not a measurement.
{"formula": "Sn", "space_group": "P6_3/mmc", "property": "plasma frequency and Fermi velocity", "method": {"name": "r²SCAN", "program": "The DFT code and BoltzTraP2 26.3.1", "known_error": "In our tests on 28 metals, its plasma frequencies missed the measured ones by 13% in the median and were mostly too high, most of all in the magnets Fe and FeSn, at 1.7 and 2.6 times the measured."}, "notes": ["BoltzTraP2 interpolated the bands from 2439 irreducible k-points. The sums over the Fermi surface are at 300 K, without spin–orbit coupling. The plasma frequency is Drude's, unscreened. All electrons are taken to have one mean free path λ, which isn't calculated. Correlations that make electrons heavier are left out.", "The remaining notes are on the crystal's structure and ground state.", "r²SCAN puts grey tin, the reference for Sn, about 0.1 eV per atom too far below white tin, the metal (against the real difference in Mehl et al., arXiv:2010.07168). So a metal's formation energy can be about 0.1 eV too high for each Sn atom, as our fit to measured intermetallics also finds, with a wide scatter. That changes its energy above the hull only where elemental Sn is a competing phase."], "caution": "The crystal's structure or ground state is in some doubt; see the notes after the results.", "values": {"plasma_frequency_eV": 9.93, "rms_fermi_velocity_1e5_m_per_s": 14.1, "resistivity_times_mean_free_path_1e-16_ohm_m2": 7.27, "lowest_plasma_frequency_eV": 9.87, "highest_plasma_frequency_eV": 10.06, "resistivity_times_mean_free_path_along_best_axis_1e-16_ohm_m2": 7.26, "resistivity_times_mean_free_path_along_worst_axis_1e-16_ohm_m2": 7.29}, "structure": {"cell": {"a": 3.367, "c": 11.06}, "sites": [["Sn", "2a", 0, 0, 0], ["Sn", "2c", "1/3", "2/3", 0.25]], "relaxed_in": "r²SCAN", "starting_structure": "a calculated one from the Open Quantum Materials Database"}, "ground_state": {"method": "r²SCAN", "program": "dft", "energy_above_hull_meV_per_atom": 247, "magnetic_order": "none"}, "notes_on_the_results": {"notes": ["The plasma frequency is 9.87 eV in the ab plane and 10.06 along c, with a root mean square of 9.93. On their own k-mesh, these sums have 0.52 states per eV and atom at the Fermi level.", "The resistivity times λ is 7.26 × 10⁻¹⁶ Ω m² in the ab plane and 7.29 along c, with a harmonic mean of 7.27.", "The remaining notes are on the crystal's structure and ground state.", "Another structure of this formula, a measured one (COD 9008568) in space group Fd-3m, lies 247 meV per atom below the crystal."]}, "run_times": {"this_property": ["r²SCAN single point with band energies, 7 runs (4 atoms, 576 k-points): from 9 s (bands at 72 k-points) to 28 s (bands at 320 k-points) on 4 vCPUs (Intel Xeon), summing to 2.3 min.", "r²SCAN single point with band energies, 2 runs (4 atoms, 576 k-points): 8 s (bands at 1,029 k-points) and 15 s (bands at 2,439 k-points) on 16 vCPUs.", "BoltzTraP2, band interpolation and Boltzmann transport, 5 runs (4 atoms, 7 bands): from 11 s (72 irreducible k-points) to 50 s (2,439 irreducible k-points) on 4 vCPUs (AMD EPYC), summing to 1.8 min.", "Together these used 22 vCPU-minutes."]}}